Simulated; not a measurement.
{"formula": "Li5NbO5", "space_group": "C2/m", "property": "elastic stiffness", "method": {"name": "r²SCAN, from the stresses under strains of about 1% with the atoms relaxed, at 0 K", "program": "dft", "known_error": "In our tests of r²SCAN on semiconductors and insulators without moments, the bulk modulus was typically 6% from the measured one (167 crystals), and the shear modulus 4%, mostly too high (57)."}, "notes": ["The constants are the independent ones, in Voigt's notation, with x along a and y in the plane of a and b.", "The first three moduli are a polycrystal's, as Hill's means of Reuss's and Voigt's bounds, and they give the sound speeds and the Debye temperature. The hydrostatic bulk modulus is a single crystal's, in the limit of zero pressure. The minimum conductivity is Cahill's estimate of what vibrations alone would carry in the same solid fully disordered, at high temperature, and isn't the crystal's.", "An elastically stable crystal can still have unstable vibrations.", "The remaining notes are on the crystal's structure and ground state.", "In a wide-gap oxide of Ti, V, Nb, Ta, Mo or W, the gap in r²SCAN is typically 0 to 15% below the measured edge of absorption, by our tests."], "caution": "The crystal's structure or ground state is in some doubt; see the notes after the results.", "values": {"bulk_modulus_GPa": 108, "shear_modulus_GPa": 71.7, "young_modulus_GPa": 176, "poisson_ratio": 0.23, "elastically_stable": true, "elastic_constants_GPa": {"C11": 174, "C12": 76.3, "C13": 31.4, "C22": 272, "C23": 52.8, "C33": 228, "C44": 59.6, "C55": 54.0, "C66": 90.4, "C15": 0.9, "C25": 17.1, "C35": -13.0, "C46": 9.9}, "density_g_per_cm3": 3.24, "hydrostatic_bulk_modulus_GPa": 105, "bulk_modulus_bounds_GPa": [105, 110], "shear_modulus_bounds_GPa": [68.5, 75.0], "universal_anisotropy_index": 0.52, "bulk_over_shear_modulus": 1.5, "young_moduli_along_x_y_z_GPa": [151, 225, 211], "linear_compressibilities_along_x_y_z_per_TPa": [4.36, 1.79, 3.39], "longitudinal_sound_speed_km_per_s": 7.92, "transverse_sound_speed_km_per_s": 4.7, "mean_sound_speed_km_per_s": 5.21, "debye_temperature_K": 728, "minimum_lattice_thermal_conductivity_W_per_m_K": 2.1}, "structure": {"cell": {"a": 9.673, "b": 4.01, "c": 5.788, "beta": 108.77}, "sites": [["Li", "2a", 0, 0, 0], ["Li", "4i", 0.2875, 0, 0.1555], ["Li", "4i", 0.3091, 0, 0.6384], ["Nb", "2c", 0, 0, 0.5], ["O", "2d", 0, 0.5, 0.5], ["O", "4i", 0.1462, 0, 0.3263], ["O", "4i", 0.1576, 0, 0.8179]], "relaxed_in": "r²SCAN", "starting_structure": "a calculated one from the Materials Project"}, "ground_state": {"method": "r²SCAN", "program": "dft", "energy_above_hull_meV_per_atom": 10, "magnetic_order": "none"}, "notes_on_the_results": {"notes": ["The remaining notes are on the crystal's structure and ground state.", "Learned potentials relaxed some other structures of this formula and put them higher, and DFT didn't calculate them, so one may still be lower."]}, "run_times": {"this_property": ["r²SCAN relaxation in a fixed cell for the elastic constants, 9 runs (11 atoms, 200 k-points): from 5 s (2 steps) to 31 s (4 steps) on 16 vCPUs, summing to 1.8 min."]}}